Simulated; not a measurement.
{"formula": "BaNiZrS3", "space_group": "Cmcm", "property": "electric field gradients and quadrupole couplings", "method": {"name": "r²SCAN", "program": "our DFT code", "known_error": "In our tests on 74 crystals, 83 quadrupole couplings of various elements lay typically 10% from the measured ones, and within 25% four times in five, though small ones can be far off."}, "notes": ["The gradients are for atoms at rest. Vzz is the tensor's principal value of largest size. A coupling is the size of eQVzz/h, for the isotope's tabulated quadrupole moment Q (Stone, IAEA, INDC(NDS)-0833, 2021). A site's number counts its element's sites in the structure's order.", "The gradient at Ni is less sure than the known error says. In our repeats of gradients over 0.3 × 10²¹ V/m² that passed our other checks, our DFT code's and VASP's sizes differed by over a quarter at 17 of 48 sites of Ni and 12 of 44 of Ir, against 4% of all others."], "caution": "Some of these results are doubtful; see the notes after them.", "values": {"sites": {"Ba": {"Vzz_1e21_V_per_m2": -6.35, "asymmetry": 0.79, "isotope": "137Ba", "quadrupole_coupling_size_MHz": 36.2, "highest_NQR_line_MHz": 19.9}, "Ni": {"Vzz_1e21_V_per_m2": -1.71, "asymmetry": 0.86, "isotope": "61Ni", "quadrupole_coupling_size_MHz": 6.71, "highest_NQR_line_MHz": 3.74}, "Zr": {"Vzz_1e21_V_per_m2": -4.11, "asymmetry": 0.59, "isotope": "91Zr", "quadrupole_coupling_size_MHz": 17.5, "highest_NQR_line_MHz": 4.94}, "S1": {"Vzz_1e21_V_per_m2": 2.39, "asymmetry": 0.56, "Vzz_axis": "along a", "isotope": "33S", "quadrupole_coupling_size_MHz": 4.01, "highest_NQR_line_MHz": 2.11}, "S2": {"Vzz_1e21_V_per_m2": 2.4, "asymmetry": 0.59, "Vzz_axis": "towards a neighbouring Ni", "isotope": "33S", "quadrupole_coupling_size_MHz": 4.02, "highest_NQR_line_MHz": 2.12}}}, "structure": {"cell": {"a": 3.79, "b": 13.561, "c": 9.655}, "sites": [["Ba", "4c", 0, 0.2592, 0.25], ["Ni", "4c", 0, 0.5313, 0.25], ["Zr", "4a", 0, 0, 0], ["S", "4c", 0, 0.938, 0.25], ["S", "8f", 0, 0.3723, 0.5588]], "relaxed_in": "r²SCAN", "starting_structure": "a calculated one from the Alexandria database"}, "ground_state": {"method": "r²SCAN", "program": "our DFT code", "energy_above_hull_meV_per_atom": 17, "magnetic_order": "none"}, "notes_on_the_results": {"notes": ["By Löwdin's projections, S1's p orbital along the axis of Vzz holds 1.57 electrons, and the two across it 1.57 each on average; S2's p orbital along the axis of Vzz holds 1.58 electrons, and the two across it 1.58 each on average. These counts move charge from anions to cations, so they compare only between sites with like neighbours, and to about 0.03 electron. In our tests an imbalance of under 0.2 electron followed the gradient poorly.", "At Ba, Ni and Zr, a coarser mesh of k-points may change the gradient by up to a quarter, or by 0.04 × 10²¹ V/m² where it is small.", "Where the asymmetry is near 1, Vzz's sign and axis say little.", "The remaining notes are on the crystal's structure and ground state.", "The ground state's bands, in r²SCAN, touch or overlap only slightly, and that functional can close a real gap."]}, "run_times": {"this_property": ["Our DFT code, r²SCAN single point with electric field gradients, 2 runs (12 atoms): 16 s (432 k-points) and 21 s (864 k-points) on 16 vCPUs (AMD EPYC).", "Our DFT code, r²SCAN single point (12 atoms, 432 k-points): 15 s on 16 vCPUs (AMD EPYC).", "Together these used 14 vCPU-minutes."]}}